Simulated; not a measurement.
{"formula": "Y2Al", "space_group": "Pnma", "property": "surface energy and work function", "of": {"face": "(1 0 1)", "termination": "Y, with Al at 0.38 Å and 2 Y at 0.80 Å beneath it as cut"}, "method": {"name": "r²SCAN on a slab", "program": "dft", "known_error": "In our r²SCAN tests, work functions were 0.2 eV too low on average and up to 0.7 (37 faces of 16 crystals), and five elements' mean surface energies within 21% of measurement; compounds' are untested."}, "notes": ["The surface stress is rough: in our test on one face of a metal, it went from 0.8 to 1.9 N/m with the mesh and the thickness.", "The cut breaks 20.3 Y–Y (3.41 to 3.81 Å) and 16.9 Y–Al (3.07 to 3.56 Å) bonds per nm², for the two new faces together.", "The slab is bare and stoichiometric. A learned potential (PET-OMat) chose its cut and starting positions, from which r²SCAN relaxed it. A reconstruction may have been missed, and no other thickness was tried."], "values": {"surface_energy_J_per_m2": 1.18, "work_function_eV": 3.33, "tensile_surface_stress_averaged_over_directions_N_per_m": 0.9, "outer_atoms_move_out_from_slab_middle_A": {"Y": -0.08}}, "structure": {"cell": {"a": 6.617, "b": 5.105, "c": 9.503}, "sites": [["Y", "4c", 0.0285, 0.25, 0.2068], ["Y", "4c", 0.1867, 0.25, 0.5721], ["Al", "4c", 0.2102, 0.25, 0.8946]], "relaxed_in": "r²SCAN", "starting_structure": "a calculated one from the Materials Project", "slab": {"atoms": 24, "thickness_A": 10.9, "surface_cell": {"a": 5.1, "b": 11.58, "gamma": 90.0}}}, "ground_state": {"method": "r²SCAN", "program": "dft", "energy_above_hull_meV_per_atom": 0, "magnetic_order": "none"}, "notes_on_the_results": {"notes": ["Another cut of this face gives 1.2 J/m²."]}, "run_times": {"this_property": ["The learned potential PET-OMat, first guess at the structure, which DFT may not use (12 atoms): 10 s on 4 vCPUs (AMD EPYC).", "The learned potential PET-OMat, screening and relaxations of candidate slabs, 3 runs (at most 112 atoms): from 41 s (1 face) to 4.7 min (14 faces) on 16 vCPUs, summing to 6.2 min.", "r²SCAN relaxation in a fixed cell (24 atoms, 32 k-points, cell with vacuum, 6 steps): 85 s on 4 vCPUs (AMD EPYC 9R45).", "r²SCAN relaxation in a fixed cell, 6 runs (cell with vacuum): from 18 s (24 atoms, 48 k-points, 5 steps) to 2.3 min (48 atoms, 16 k-points, 6 steps) on 16 vCPUs, summing to 5.5 min.", "r²SCAN single point, 2 runs: 27 s (12 atoms, 660 k-points) and 54 s (24 atoms, 55 k-points, cell with vacuum) on 4 vCPUs (AMD EPYC 9R45).", "r²SCAN single point, 9 runs: from 8 s (12 atoms, 693 k-points) to 65 s (48 atoms, 36 k-points, cell with vacuum) on 16 vCPUs (AMD EPYC), summing to 3.4 min.", "Together these used 4.2 vCPU-hours.", "These runs were for 7 cuts of its faces together."]}}